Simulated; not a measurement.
{"formula": "RhSbAs", "space_group": "P2_1/c", "property": "effective masses", "method": {"name": "r²SCAN without spin–orbit coupling or phonons, as the bare bands' conductivity masses, averaged over each edge's carriers at 300 K", "program": "The DFT code and BoltzTraP2 26.3.1", "known_error": "We have no test on the edges of a gap that may lie between d levels, whose masses depend strongly on the functional."}, "notes": ["A carrier's mass is the harmonic mean over directions.", "The distance to the next band is the least at one k-point, among the states within 0.1 eV of the edge.", "Coordinates of k are in the reciprocal axes of the conventional cell."], "caution": "Some of these results are doubtful; see the notes after them.", "values": {"electron_mass_mₑ": 0.36, "electron_masses_by_direction_mₑ": {"at 6° from [101]": 1.1, "across that direction": 0.27}, "electron_density_of_states_mass_mₑ": 1.3, "effective_density_of_conduction_states_at_300_K_per_cm3": 3.8e+19, "conduction_bottom_at": "near k = (0.45, 0.46, −0.48)", "distance_to_the_next_conduction_band_eV": 0.0, "hole_mass_mₑ": 0.41, "hole_masses_by_direction_mₑ": {"at 4° from c": 0.26, "along b": 0.38, "at 4° from the normal to the bc plane": 1.1}, "hole_density_of_states_mass_mₑ": 1.1, "effective_density_of_valence_states_at_300_K_per_cm3": 2.8e+19, "valence_top_at": "near k = (0.35, 0, 0.27)", "distance_to_the_next_valence_band_eV": 0.0}, "structure": {"cell": {"a": 6.384, "b": 6.352, "c": 6.433, "beta": 114.83}, "sites": [["Rh", "4e", 0.2152, 0.008, 0.2062], ["Sb", "4e", 0.3445, 0.6285, 0.134], ["As", "4e", 0.1524, 0.1368, 0.8252]], "relaxed_in": "r²SCAN", "starting_structure": "a calculated one from the Materials Project"}, "ground_state": {"method": "r²SCAN", "program": "dft", "energy_above_hull_meV_per_atom": 0, "magnetic_order": "none"}, "notes_on_the_results": {"notes": ["HSE06 puts the conduction bottom at zone-boundary point k = (0.5, 0, 0), so the electrons' masses may differ from these.", "The remaining notes are on the crystal's structure and ground state.", "In r²SCAN, a gap as narrow as this crystal's is often half the real one, or less."]}, "run_times": {"this_property": ["r²SCAN single point with band energies, 6 runs (12 atoms, 90 k-points): from 11 s (bands at 75 k-points) to 29 s (bands at 320 k-points) on 16 vCPUs, summing to 2.0 min.", "r²SCAN single point with band energies (12 atoms, 90 k-points, bands at 2 k-points): 25 s on 4 vCPUs (AMD EPYC).", "BoltzTraP2, band interpolation and Boltzmann transport (12 atoms, 6 bands, 623 irreducible k-points): 45 s on 4 vCPUs (Intel Xeon).", "Together these used 37 vCPU-minutes."]}}